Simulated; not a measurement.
{"formula": "LiYbNb2O6F", "space_group": "I-4m2", "property": "electric field gradients and quadrupole couplings", "method": {"name": "r²SCAN", "program": "dft", "known_error": "In our tests on 74 crystals, none a known magnet or with a U, 83 quadrupole couplings lay typically 10% from the measured ones, but small ones can be far off, and in four salts with nearly degenerate d orbitals Fe's Mössbauer splittings were mostly 1.6 to 3 times too large."}, "notes": ["The gradients are for atoms at rest. Vzz is the tensor's principal value of largest size. A coupling is the size of eQVzz/h, for the isotope's tabulated quadrupole moment Q (Stone, IAEA, INDC(NDS)-0833, 2021). A site's number counts its element's sites in the structure's order.", "Spin–orbit coupling is left out, which can move the gradients at and beside Yb. In our tests it moved some heavy elements' by next to nothing, and Bi's in Bi₂Se₃ by over half.", "The gradients are those of the magnetic state, whose order, uneven filling of the orbitals or slight distortion can give a site a gradient or an asymmetry that the structure's symmetry forbids. Where it makes a site's atoms differ, the largest is given. An NQR line leaves out the hyperfine field of that order, which would split it.", "The remaining notes are on the crystal's structure and ground state.", "r²SCAN binds trivalent Yb too weakly, by about 0.6 eV for each Yb atom beyond its usual error, and divalent YbCl₂ by 0.4, in our tests against measurement. It also puts Yb's filled 4f levels too high, which narrows the gap of a compound of divalent Yb or closes it.", "r²SCAN can give a metal moments that are too large, or that the real one lacks, and can choose the wrong order."], "caution": "The crystal's structure or ground state is in some doubt; see the notes after the results.", "values": {"sites": {"Li": {"Vzz_1e21_V_per_m2": 0.21, "asymmetry": 0.0, "isotope": "7Li", "quadrupole_coupling_size_MHz": 0.198, "highest_NQR_line_MHz": 0.099}, "Yb": {"Vzz_1e21_V_per_m2": null}, "Nb": {"Vzz_1e21_V_per_m2": 3.52, "asymmetry": 0.11, "Vzz_axis": "along c (towards a neighbouring O)", "isotope": "93Nb", "quadrupole_coupling_size_MHz": 27.2, "highest_NQR_line_MHz": 4.53}, "O1": {"Vzz_1e21_V_per_m2": 2.56, "asymmetry": 0.15, "isotope": "17O", "quadrupole_coupling_size_MHz": 1.59, "highest_NQR_line_MHz": 0.474}, "O2": {"Vzz_1e21_V_per_m2": 2.86, "asymmetry": 0.36, "isotope": "17O", "quadrupole_coupling_size_MHz": 1.77, "highest_NQR_line_MHz": 0.518}, "O3": {"Vzz_1e21_V_per_m2": -2.97, "asymmetry": 0.66, "isotope": "17O", "quadrupole_coupling_size_MHz": 1.84, "highest_NQR_line_MHz": 0.515}, "F": {"Vzz_1e21_V_per_m2": 2.96, "asymmetry": 0.0}}}, "structure": {"cell": {"a": 3.818, "c": 19.876}, "sites": [["Li", "2a", 0, 0, 0], ["Yb", "2c", 0, 0.5, 0.25], ["Nb", "4f", 0, 0.5, 0.6348], ["O", "4e", 0, 0, 0.1624], ["O", "4e", 0, 0, 0.3357], ["O", "4f", 0, 0.5, 0.5456], ["F", "2d", 0, 0.5, 0.75]], "relaxed_in": "r²SCAN", "starting_structure": "a calculated one from the Alexandria database"}, "ground_state": {"method": "r²SCAN", "program": "dft", "energy_above_hull_meV_per_atom": 90, "magnetic_order": "ferromagnetic", "kind_of_order_is_decided_in_this_method": false}, "notes_on_the_results": {"notes": ["In 10²¹ V/m², Vzz comes out as −6.8 (asymmetry 0.00) at Yb. That isn't given as a value, since the f shell may be partly filled, and this calculation can't be relied on for which of its orbitals are filled.", "By Löwdin's projections, Nb's d orbitals hold 3.12 electrons, and dxy + dx²−y² − (dxz + dyz)/2 − dz² is −0.07, with z along the axis of Vzz. These counts move charge from anions to cations, so they compare only between sites with like neighbours, and to about 0.03 electron. A positive imbalance makes Vzz more positive, but uneven p orbitals, which aren't counted, often outweigh it.", "At Li, O1, O2, O3 and F, a coarser mesh of k-points may change the gradient by up to a quarter, or by 0.04 × 10²¹ V/m² where it is small.", "The remaining notes are on the crystal's structure and ground state.", "The magnetic order is undecided, since the lowest states are too close to rank with confidence.", "With an open 4f shell on Yb, the crystal may really have a gap: in our tests r²SCAN left none in NaYbS₂, to which HSE06 gave 2.2 eV.", "Spin–orbit coupling takes the ground state's largest spin moment from 0.30 to 0.20 μB."]}, "run_times": {"this_property": ["r²SCAN single point with electric field gradients, 2 runs (11 atoms, spin-polarised): 76 s (675 k-points) and 2.0 min (1,600 k-points) on 16 vCPUs (Intel Xeon).", "r²SCAN single point (11 atoms, 675 k-points, spin-polarised): 95 s on 16 vCPUs (Intel Xeon).", "Together these used 78 vCPU-minutes."]}}